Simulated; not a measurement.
{"formula": "Cs2OsI2Cl4", "space_group": "I4/mmm", "property": "electric field gradients and quadrupole couplings", "method": {"name": "r²SCAN+rVV10", "program": "dft", "known_error": "These runs use the DFT code's usual PAW data, as the ground state did."}, "notes": ["The gradients are for atoms at rest. Vzz is the tensor's principal value of largest size. A coupling is the size of eQVzz/h, for the isotope's tabulated quadrupole moment Q (Stone, IAEA, INDC(NDS)-0833, 2021).", "Spin–orbit coupling is left out, which can move the gradients at and beside Os and I. In our tests it moved some heavy elements' by next to nothing, and Bi's in Bi₂Se₃ by over half.", "We haven't compared a gradient at Os with measurement, so the known error doesn't cover it.", "The gradients are those of the magnetic state, whose order, uneven filling of the orbitals or slight distortion can give a site a gradient or an asymmetry that the structure's symmetry forbids. Where it makes a site's atoms differ, the largest is given. An NQR line leaves out the hyperfine field of that order, which would split it.", "The gradient at Os depends on how its open d shell is filled, which spin–orbit coupling, left out here, can change. In our tests on four salts of Fe with nearly degenerate d orbitals, the splittings were mostly 1.6 to 3 times too large.", "The remaining notes are on the crystal's structure and ground state.", "Without a U, the gap in r²SCAN+rVV10 of a compound with moments on an open d shell can be several times too narrow.", "The magnetic orders were compared without spin–orbit coupling, which is strong on Os, and can change which is lowest.", "r²SCAN+rVV10 can choose the wrong magnetic order, or give one to a crystal that really has none."], "caution": "The crystal's structure or ground state is in some doubt; see the notes after the results.", "structure": {"cell": {"a": 7.795, "c": 9.714}, "sites": [["Cs", "4d", 0, 0.5, 0.25], ["Os", "2a", 0, 0, 0], ["I", "4e", 0, 0, 0.2785], ["Cl", "8h", 0.2126, 0.2126, 0]], "relaxed_in": "r²SCAN+rVV10", "starting_structure": "a calculated one from the Alexandria database"}, "values": {"sites": {"Cs": {"Vzz_1e21_V_per_m2": 3.48, "asymmetry": 0.44, "isotope": "133Cs", "quadrupole_coupling_size_MHz": 0.288, "highest_NQR_line_MHz": 0.061}, "Os": {"Vzz_1e21_V_per_m2": 33.7, "asymmetry": 0.17, "Vzz_axis": "at right angles to c", "isotope": "189Os", "quadrupole_coupling_size_MHz": 701, "highest_NQR_line_MHz": 352}, "I": {"Vzz_1e21_V_per_m2": 57.6, "asymmetry": 0.25, "isotope": "127I", "quadrupole_coupling_size_MHz": 959, "highest_NQR_line_MHz": 284}, "Cl": {"Vzz_1e21_V_per_m2": 17.2, "asymmetry": 0.28, "isotope": "35Cl", "quadrupole_coupling_size_MHz": 34.0, "highest_NQR_line_MHz": 17.2}}}, "ground_state": {"method": "r²SCAN+rVV10", "program": "dft", "energy_above_hull_meV_per_atom": 28, "magnetic_order": "antiferromagnetic", "kind_of_order_is_decided_in_this_method": false}, "notes_on_the_results": {"notes": ["The remaining notes are on the crystal's structure and ground state.", "The magnetic order is undecided, since the lowest states are too close to rank with confidence. The spins lie 7.3 Å or more apart and hardly couple, so they would be paramagnetic at all but the lowest temperatures.", "A distortion to a lower symmetry strains the crystal by up to 0.3%, which is averaged out in the structure that is given.", "By the formula's charges, its Os has four 5d electrons, and in an octahedron spin–orbit coupling usually leaves such an ion with no moment (J = 0). So the real crystal may well have no moments on Os, and no order of them. In our tests K₂OsBr₆ and Ba₂YIrO₆ kept their moments even with the coupling, though both are really non-magnetic (Warzanowski et al., doi:10.1103/PhysRevB.108.125120, 2023; and Hammerath et al., arXiv:1707.06027, 2017)."]}, "run_times": {"this_property": ["r²SCAN+rVV10 single point with electric field gradients (18 atoms, 72 k-points, spin-polarised): 51 s on 16 vCPUs (Intel Xeon)."]}}